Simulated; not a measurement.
{"formula": "TaWFe4", "space_group": "F-43m", "property": "optical response and colour of a metal", "method": {"name": "r²SCAN", "program": "dft", "known_error": "In our tests on 21 metals, its reflectance near 633 nm missed the measured one by 4 percentage points in the median, but by 19 to 28 in copper, TiN and AuAl₂, and in an earlier test by 38 in VN."}, "notes": ["The spectrum is that of independent particles, without local fields or spin–orbit coupling. The free electrons' damping isn't calculated, but taken as 0.1 eV. The transitions between bands are smeared by 0.1 eV, and their lifetimes, which would smooth peaks and dips, are left out.", "A reflectance is a flat surface's at normal incidence, and the colour is that of its mirror reflection in daylight. They and ε are means over polarisations. The film is free-standing and has that mean ε, and the sunlight is AM1.5G. The sphere is far smaller than the wavelength, and a value for a range is a mean over photon energy. The dip is the lowest clear local minimum from 390 to 750 nm, and its place is only rough.", "These are the figures of the magnetic order that is given, and can change much with that order. The plasma energy and colour can be far off if the moments are false.", "The lowest plasmon is taken as the first energy at which ε₁ rises through zero with an ε₂ under 2, or under 5 if that zero is sharp. The strongest peak of energy loss can lie far higher. Over 8 eV ε₁ often grazes zero, so the plasmon can be many eV wide, and another zero could have counted. Its energy hasn't been tested against measurement.", "The remaining notes are on the crystal's structure and ground state.", "r²SCAN puts the magnetic metals Cr, Fe and Co too low in energy beside many of their compounds, so one that has been made can seem unstable, most of all where that element is among its competing phases.", "r²SCAN can give a metal moments that are too large, or that the real one lacks, and can choose the wrong order."], "values": {"unscreened_plasma_energy_of_free_electrons_eV": 3.26, "lowest_plasmon_eV": 10.84, "interband_onset_eV": null, "reflectance_percent": {"450 nm": 60, "550 nm": 59, "633 nm": 59, "650 nm": 59}, "permittivity_at_633_nm": {"ε1": 4.0, "ε2": 32}, "dip_in_reflectance": {"wavelength_nm": 700, "reflectance_percent": 56}, "interband_ε2": {"0.5 eV": 94, "0.75 eV": 73, "1 eV": 57, "1.25 eV": 40, "1.5 eV": 31, "2 eV": 32, "3 eV": 16, "5 eV": 10}, "colour_CIELAB": {"L*": 81, "a*": 0, "b*": 0, "C*": 1}, "sunlight_absorbed_by_an_opaque_piece_percent": 38, "daylight_through_a_10_nm_film_percent": 14, "absorption_of_a_small_sphere_in_water_um2_per_um3": {"400 to 700 nm": 11, "700 to 1350 nm": 4.0}, "mean_interband_ε2_from_800_to_2500_nm": 58}, "structure": {"cell": {"a": 6.808}, "sites": [["Ta", "4a", 0, 0, 0], ["W", "4c", 0.25, 0.25, 0.25], ["Fe", "16e", 0.6247, 0.6247, 0.6247]], "relaxed_in": "r²SCAN", "starting_structure": "a calculated one from the Alexandria database"}, "ground_state": {"method": "r²SCAN", "program": "dft", "energy_above_hull_meV_per_atom": 69, "magnetic_order": "ferromagnetic"}, "notes_on_the_results": {"notes": ["The mean ε₁ first rises through zero at 0.29 eV, but with an ε₂ of 92 that is too damped to count as a plasmon. The lowest zero that is sharp, or has little loss, is the plasmon at 10.84 eV.", "Up to 8 eV, the mean ε₂ of the transitions between bands has a local peak of 99 at 0.6 eV. It is already over 1 at 0.3 eV, the lowest energy that is looked at, so no onset is given. A clear window, in which it stays under 1 just above the plasmon, is looked for only where the plasmon lies under 5 eV.", "The absorption of a small sphere of it in water has no strong, clear peak between 0.5 and 5 eV, but rises to 52 μm² per μm³ by 5 eV. The sphere's plasmon needs ε₁ near −3.5 and a small ε₂."]}, "run_times": {"this_property": ["r²SCAN single point with independent-particle optics (6 atoms, 10×10×10 k-mesh, 107 bands, k·p interpolation between the k-points, spin-polarised): 60 s on 4 vCPUs (AMD EPYC)."]}}